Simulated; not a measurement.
{"formula": "NiO2", "space_group": "P-3m1", "property": "band gap under pressure", "method": {"name": "r²SCAN+U+rVV10 (U = 2.4 eV on Ni), from cells of slightly less and more volume with the shape and atoms relaxed, at 0 K", "program": "dft", "known_error": "In our tests of r²SCAN on nine mostly stiff crystals without moments, the gap's dE/d ln V was on average 1.0 eV from the measured one and its dE/dP 7 meV per GPa, though a soft crystal's error per GPa can be many times that."}, "notes": ["Its molecules, chains or layers are only weakly bound to one another, so the modulus, and any slope per GPa, is rough.", "The remaining notes are on the crystal's structure and ground state.", "In a compound of low-spin Fe, Co or Ni without moments, the gap in r²SCAN+U+rVV10 can be too wide as well as too narrow."], "values": {"gap_slope_with_pressure_meV_per_GPa": -73.6, "gap_slope_with_log_volume_eV": 3.17, "least_direct_gap_slope_with_log_volume_eV": 2.56, "hydrostatic_bulk_modulus_GPa": 43.1}, "structure": {"cell": {"a": 2.77, "c": 4.349}, "sites": [["Ni", "1a", 0, 0, 0], ["O", "2d", "1/3", "2/3", 0.2171]], "relaxed_in": "r²SCAN+U+rVV10 (U = 2.4 eV on Ni)", "starting_structure": "a calculated one from the Materials Project"}, "ground_state": {"method": "r²SCAN+U+rVV10", "program": "dft", "energy_above_hull_meV_per_atom": 151, "band_gap_eV": 1.48, "magnetic_order": "none"}, "notes_on_the_results": {"notes": ["With 2% less and more volume (steps of 0.02 in ln V), and the shape and atoms relaxed, the pressure changes by +0.98 and −0.74 GPa, which is a bulk modulus of 43.1 GPa. Each 1% of volume changes a by 0.04% and c by 0.91%.", "The r²SCAN+U+rVV10 gap changes by −64 meV when squeezed and by +63 meV when stretched, so dE/d ln V is 3.17 eV and dE/dP is −73.6 meV per GPa.", "The least direct gap changes by −52 meV when squeezed and by +50 meV when stretched, so its dE/d ln V is 2.56 eV and its dE/dP is −59.5 meV per GPa."]}, "run_times": {"this_property": ["r²SCAN+U+rVV10 relaxation in a fixed cell, 5 runs (3 atoms, 1,521 k-points): from 12 s (1 step) to 30 s (3 steps) on 4 vCPUs, summing to 96 s.", "r²SCAN+U+rVV10 single point with band energies, 3 runs (3 atoms, 1,521 k-points, bands at 104 k-points): 4 to 10 s each on 4 vCPUs, summing to 23 s.", "Together these used 7.9 vCPU-minutes."]}}